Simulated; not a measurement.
{"formula": "ZrS2", "space_group": "P6_3mc", "property": "electronic permittivity and Born charges", "method": {"name": "HSE06 perturbation theory, with the ions held, on the structure from r²SCAN+rVV10", "program": "dft", "known_error": "In our tests of HSE06 on 19 crystals without moments, the electronic permittivity was typically 2% from the measured one, and at worst 35% too low."}, "notes": ["The indices and the reflectance, at normal incidence, hold well below the gap and above the vibrations, and the polarisability is by Clausius and Mossotti's relation. A single permittivity is a mean over directions, and the single index and the reflectance follow from the mean electronic permittivity. The principal indices are listed lowest first, and the birefringence is their spread.", "Tensors have x along a and y in the plane of a and b, and a Born tensor is that of the atom at its site's listed position, with a row for each direction of the field. An element's sites are numbered in the structure's order.", "The structure's stability wasn't tested in HSE06.", "The remaining notes are on the crystal's structure and ground state.", "The gap in r²SCAN+rVV10 is typically 20 to 30% too narrow, by our tests."], "caution": "Some of these results are doubtful; see the notes after them.", "structure": {"cell": {"a": 3.677, "c": 11.854}, "sites": [["Zr", "2b", "1/3", "2/3", 0], ["S", "2a", 0, 0, 0.1216], ["S", "2b", "1/3", "2/3", 0.3785]], "relaxed_in": "r²SCAN+rVV10", "starting_structure": "a calculated one from the Open Quantum Materials Database"}, "values": {"electronic_permittivity": 7.17, "refractive_index": 2.68, "principal_refractive_indices": [2.125, 2.915, 2.915], "birefringence": 0.79, "reflectance_below_the_gap": 0.208, "electronic_polarisability_Å3_per_formula_unit": 11.1, "electronic_permittivity_tensor": [[8.5, 0, 0], [0, 8.5, 0], [0, 0, 4.52]], "born_charges_e": [{"site": "Zr", "mean": 5.05, "tensor": [[6.61, 0, 0], [0, 6.61, 0], [0, 0, 1.94]]}, {"site": "S1", "mean": -2.54, "tensor": [[-3.31, 0, 0], [0, -3.31, 0], [0, 0, -1.0]]}, {"site": "S2", "mean": -2.52, "tensor": [[-3.31, 0, 0], [0, -3.31, 0], [0, 0, -0.94]]}]}, "measured": ["Measured on ZrS2 (CdI2 type, P-3m1): electronic permittivity 9.23 (in the basal plane, 298 K, infrared reflectance).", "Measured on ZrS2 (P-3m1): electronic permittivity 9.23 (in the basal plane, infrared reflectivity).", "Measured on ZrS2 (P-3m1): refractive index 1.74 (at 589 nm, least principal value).", "Measured on ZrS2 (P-3m1): refractive index 1.74 (along c).", "Measured on ZrS2 (P-3m1): refractive index 3.14 (at 589 nm, middle principal value)."], "ground_state": {"method": "r²SCAN+rVV10", "program": "dft", "energy_above_hull_meV_per_atom": 0, "magnetic_order": "none"}, "notes_on_the_results": {"notes": ["Where the gap without exact exchange is narrow or closed, as it is here, HSE06's electronic permittivity can be far off."]}, "run_times": {"this_property": ["HSE06 single point (6 atoms, 50 k-points): 8 s on 16 vCPUs (AMD EPYC).", "HSE06 DFPT permittivity and Born charges with their ground state (6 atoms, 50 k-points, 576-point k-mesh for the field's response in a reduced basis, 784-point k-mesh for the sum of the electric susceptibility, 16-point k-mesh for the exact exchange in that response): 7.5 min on 32 vCPUs (AMD EPYC).", "Together these used 4.0 vCPU-hours."]}}